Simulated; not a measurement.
{"material": "amorphous SiO₂/largely crystalline HfO₂ with an oxide layer of 50% Nb and 50% Zr, at 10.9×10¹⁴ cations/cm²", "family": "thinner and thicker dipole layers between amorphous silica and largely crystalline hafnia", "design": {"dopant": "Zr", "codopant": "Nb", "share": 50, "cations": 12}, "added_cations_1e14_per_cm2": {"Nb": 5.44, "Zr": 5.44}, "method": "Learned potentials made this structure. NEP89 quenched the two films, and PET-MAD relaxed them, and then, with every mass set to 25 u, melted the middle of the stack at 5000 K, held it at 3200 K for 4.5 ps, cooled it to 1400 K in 9 ps and then to 100 K, and relaxed it. r²SCAN at 500 eV (PAW, Γ point, dipole correction) then relaxed it for up to 12 steps, towards 0.12 eV/Å. Atoms tagged 0 stayed where the potentials put them, and those tagged 2 moved as one body. The undoped stacks' and crystalline oxides' values were calculated beforehand in the DFT code, with the same PAW files. A threshold shift is the vacuum step of a blank, which is the same stack with a layer of HfO₂, less this stack's. The blank's layer has as many cations as this one. What HSE06 adds to the blank is taken from a blank with eight. No cell was tested for whether bonds still join the silica to the hafnia.", "check_against_measurements": "At this dose the method failed its check. With La, Al and Y, mean shifts from the blank were 0.37 V off, where predicting no shift gives 0.29, though the three came out in the measured order. From the stack with no layer, which wasn't the check's zero, they were 0.20 V off. The measured values were interpolated or scaled from other doses, and the other elements and quantities are unchecked at this one. No measured shift was compared for Nb. No measured shift was compared for Zr.", "limits": "There is no silicon channel, gate metal or fixed charge, and the layer was put at the interface by hand. The potentials have no explicit long-range electrostatics. PET-MAD's energies favour large dipoles more than r²SCAN's do, so it probably exaggerates differences between layers. The slab's free faces can set its gap. The melt's height is fixed by an assumed volume for each oxide, which the added thickness mostly repeats.", "note": "This is one small glass. Its step scatters from glass to glass by 0.6 to 1.2 V, depending on the layer, so only the mean of many is a prediction. A state's shares are as the DFT code divides it among the atoms, and another division would give other shares.", "zero_of_the_shifts": "The blank only adds HfO₂ to HfO₂, which should shift nothing, yet its vacuum step lies 0.41 ± 0.05 V from that of the stack with no layer, for an unknown cause. So the zero of these shifts is unsure by about that much, and those from the blank were mostly more negative than the measured ones. This layer's mean shift is negative from the blank and positive from the stack with no layer, so the calculation doesn't show which way it moves a threshold.", "threshold_shift_of_all_cells_V": {"mean": -0.252, "standard_error": 0.07, "cells": 127, "mean_from_the_stack_with_no_layer": 0.148}, "r2SCAN": {"vacuum_step_hafnia_less_silica_eV": 0.414, "slab_gap_eV": 2.502, "highest_filled_state_shares": {"Si": 0.0, "O": 0.94, "Hf": 0.06, "Nb": 0.0, "Zr": 0.0}, "lowest_empty_state_shares": {"Si": 0.01, "O": 0.3, "Hf": 0.02, "Nb": 0.52, "Zr": 0.15}, "threshold_shift_V": -2.642, "largest_force_left_eV_per_angstrom": 0.097, "dopants": {"Nb": {"effective_coordination_number": 5.16, "oxygen_bond_angstrom": 1.951, "share_of_its_oxygens_on_Si": 0.13, "share_of_its_oxygens_on_Hf": 0.61}, "Zr": {"effective_coordination_number": 5.01, "oxygen_bond_angstrom": 2.07, "share_of_its_oxygens_on_Si": 0.2, "share_of_its_oxygens_on_Hf": 0.48}}, "Si_O_Si_bridges": 44, "oxygens_on_one_Si": 8, "O_O_bonds": 0}, "structure_from_the_learned_potentials": {"cell_angstrom": [10.5, 10.5, 31.0], "elements": "Si O O O O O O Si O Si O O Si O Si Si O O O O O O O Si O Si Si Si O Si O O Si O Si O O O Si Si O O O O O O Si Si O O O O O O Si Si O O O O O Si Si O O O O Si O Si O Si O Hf Hf O Hf Hf Hf O O Hf Hf O O Hf Hf O Hf O O O O O O O Hf O Hf Hf O O O Hf O O O O O O Hf O O Hf O O O Hf O O O Hf O O O Hf O Hf O O O O O O O Hf Hf O Hf Hf O O O O O O Nb O Zr O O O O Zr O O O O O Nb O Zr Zr O O Nb O O Zr O O O O O Zr O O O O Nb O Nb Nb", "tags": "000101010101000101100110101010011100000101101001111000110010110010111110122221212221221211212122211112212211221111111222222112211121212112212111111111111111111111111111111111111111111", "positions_angstrom": [[4.192, 7.309, 6.322], [10.113, 2.678, 6.998], [5.676, 0.878, 5.2], [3.965, 7.797, 12.261], [7.445, 2.252, 6.706], [2.603, 8.343, 10.027], [2.158, 2.069, 6.477], [3.843, 8.848, 10.943], [2.629, 6.923, 6.095], [1.391, 2.023, 12.63], [1.363, 6.406, 8.423], [2.07, 6.11, 11.152], [7.486, 5.762, 8.657], [6.693, 7.176, 8.544], [5.198, 10.013, 6.02], [7.939, 0.395, 9.745], [8.448, 8.192, 6.456], [7.761, 5.194, 10.155], [6.529, 6.256, 12.116], [10.499, 6.681, 6.055], [5.989, 3.708, 5.333], [4.182, 4.934, 12.295], [9.084, 6.427, 12.269], [3.377, 1.341, 7.273], [8.047, 8.89, 13.204], [1.363, 6.176, 6.795], [7.806, 10.363, 12.629], [5.959, 2.256, 6.083], [3.915, 4.998, 19.913], [1.162, 3.162, 7.159], [6.44, 9.789, 7.041], [9.91, 5.021, 14.257], [2.477, 6.709, 9.666], [8.562, 0.151, 11.224], [8.837, 1.728, 7.303], [5.156, 6.067, 5.963], [8.263, 9.516, 8.859], [6.666, 4.734, 7.703], [5.213, 7.354, 9.161], [9.344, 3.585, 13.741], [4.788, 8.552, 5.416], [2.982, 0.075, 17.596], [4.117, 6.221, 9.731], [4.737, 2.256, 7.183], [6.348, 0.8, 10.08], [1.644, 3.34, 8.714], [6.424, 5.077, 6.109], [5.363, 0.746, 11.394], [6.142, 10.186, 12.401], [2.632, 3.049, 12.863], [0.743, 7.214, 17.48], [8.926, 6.031, 7.973], [8.643, 1.626, 8.911], [3.774, 10.405, 6.689], [3.91, 3.363, 11.931], [7.889, 5.413, 11.769], [4.245, 7.67, 7.92], [7.83, 5.786, 5.608], [5.287, 8.553, 10.223], [1.404, 4.589, 6.472], [10.177, 7.605, 14.576], [9.282, 6.466, 13.904], [8.938, 6.659, 6.463], [8.978, 0.225, 6.691], [1.063, 4.888, 19.792], [2.813, 1.052, 8.77], [10.479, 2.732, 12.956], [2.298, 2.267, 9.754], [1.413, 1.692, 11.005], [3.161, 6.219, 12.384], [5.093, 2.207, 12.083], [8.029, 9.513, 7.249], [6.472, 4.343, 21.076], [9.518, 1.517, 25.373], [4.27, 9.35, 24.272], [0.772, 7.912, 25.796], [6.019, 1.515, 25.373], [1.895, 8.854, 18.154], [9.518, 6.766, 25.372], [3.802, 6.872, 21.906], [2.52, 8.234, 23.979], [7.768, 9.353, 24.275], [2.52, 6.763, 25.369], [3.49, 7.935, 17.05], [0.766, 5.471, 25.738], [0.769, 4.1, 24.27], [10.328, 3.112, 20.576], [7.764, 5.473, 25.745], [2.324, 1.334, 19.628], [7.824, 9.78, 22.223], [7.77, 2.666, 25.799], [2.748, 7.447, 19.441], [6.02, 2.986, 23.984], [6.17, 6.13, 19.453], [7.77, 7.915, 25.8], [4.269, 7.912, 25.798], [7.768, 4.103, 24.273], [5.293, 5.263, 16.939], [9.489, 6.635, 21.63], [7.377, 1.589, 19.182], [7.656, 6.875, 22.172], [2.519, 2.983, 23.978], [4.267, 2.662, 25.798], [6.015, 10.022, 21.462], [7.764, 0.224, 25.748], [9.507, 0.264, 23.788], [5.868, 1.454, 20.616], [8.774, 1.604, 20.755], [0.772, 2.662, 25.797], [2.515, 0.259, 23.787], [2.528, 8.468, 21.498], [4.186, 4.22, 22.171], [4.142, 9.574, 22.153], [2.433, 5.295, 21.55], [2.894, 5.26, 17.463], [9.273, 10.291, 15.403], [0.798, 2.411, 18.788], [0.77, 9.35, 24.271], [9.518, 8.238, 23.984], [6.014, 0.263, 23.788], [0.766, 0.221, 25.74], [4.269, 4.101, 24.27], [2.516, 5.509, 23.786], [9.018, 4.696, 21.046], [2.563, 6.464, 13.853], [6.02, 6.764, 25.372], [6.013, 5.512, 23.786], [5.803, 6.374, 21.629], [7.875, 5.302, 17.557], [2.194, 9.834, 19.924], [4.27, 0.221, 25.743], [5.212, 7.49, 14.876], [6.02, 8.237, 23.984], [0.907, 4.02, 22.132], [9.507, 5.513, 23.787], [4.36, 6.441, 18.472], [9.734, 10.492, 21.686], [9.519, 2.988, 23.984], [2.519, 1.514, 25.37], [8.642, 8.577, 18.953], [4.269, 5.47, 25.742], [9.631, 8.687, 20.679], [10.313, 9.464, 18.046], [0.896, 9.457, 22.255], [7.918, 1.143, 13.572], [0.749, 1.356, 21.067], [7.7, 4.921, 19.48], [0.837, 1.428, 16.298], [6.863, 6.578, 16.494], [1.113, 6.873, 21.728], [8.335, 1.378, 17.284], [3.513, 2.189, 15.886], [8.818, 6.619, 19.589], [4.94, 3.125, 17.16], [3.923, 10.441, 11.235], [7.414, 10.057, 19.446], [3.51, 3.151, 10.374], [8.853, 3.299, 18.924], [8.16, 4.022, 12.624], [10.011, 8.846, 16.062], [3.76, 2.647, 18.758], [6.353, 7.811, 13.28], [3.171, 7.964, 15.093], [6.252, 3.373, 18.814], [8.494, 7.966, 16.923], [2.388, 0.781, 15.566], [3.873, 9.884, 15.138], [5.828, 8.225, 20.739], [9.99, 2.638, 17.165], [0.146, 4.486, 16.887], [7.72, 6.617, 14.534], [1.498, 9.194, 15.853], [6.537, 10.156, 15.581], [6.276, 2.58, 15.659], [5.073, 9.826, 16.957], [5.887, 8.01, 17.633], [5.68, 1.009, 17.773], [3.376, 2.1, 21.112], [9.005, 2.82, 15.157], [7.531, 1.246, 15.48], [1.737, 0.836, 13.698], [1.183, 5.486, 18.011], [4.768, 3.232, 20.525]]}, "structure_after_r2SCAN": {"cell_angstrom": [10.5, 10.5, 31.0], "elements": "Si O O O O O O Si O Si O O Si O Si Si O O O O O O O Si O Si Si Si O Si O O Si O Si O O O Si Si O O O O O O Si Si O O O O O O Si Si O O O O O Si Si O O O O Si O Si O Si O Hf Hf O Hf Hf Hf O O Hf Hf O O Hf Hf O Hf O O O O O O O Hf O Hf Hf O O O Hf O O O O O O Hf O O Hf O O O Hf O O O Hf O O O Hf O Hf O O O O O O O Hf Hf O Hf Hf O O O O O O Nb O Zr O O O O Zr O O O O O Nb O Zr Zr O O Nb O O Zr O O O O O Zr O O O O Nb O Nb Nb", "tags": "000101010101000101100110101010011100000101101001111000110010110010111110122221212221221211212122211112212211221111111222222112211121212112212111111111111111111111111111111111111111111", "positions_angstrom": [[4.192, 7.309, 6.322], [10.113, 2.678, 6.998], [5.676, 0.878, 5.2], [3.904, 7.77, 12.246], [7.445, 2.252, 6.706], [2.585, 8.321, 10.017], [2.158, 2.069, 6.477], [3.813, 8.831, 10.947], [2.629, 6.923, 6.095], [1.392, 2.036, 12.557], [1.363, 6.406, 8.423], [2.076, 6.048, 11.125], [7.486, 5.762, 8.657], [6.693, 7.176, 8.544], [5.198, 10.013, 6.02], [7.936, 0.402, 9.738], [8.448, 8.192, 6.456], [7.749, 5.13, 10.109], [6.573, 6.325, 12.006], [10.499, 6.681, 6.055], [5.989, 3.708, 5.333], [4.256, 4.909, 12.219], [9.151, 6.398, 12.104], [3.377, 1.341, 7.273], [8.173, 8.916, 13.074], [1.363, 6.176, 6.795], [7.868, 10.41, 12.606], [5.959, 2.256, 6.083], [4.033, 4.957, 19.599], [1.162, 3.162, 7.159], [6.44, 9.789, 7.041], [9.973, 5.016, 14.101], [2.476, 6.69, 9.666], [8.598, 0.218, 11.188], [8.837, 1.728, 7.303], [5.156, 6.067, 5.963], [8.263, 9.516, 8.859], [6.666, 4.734, 7.703], [5.213, 7.354, 9.161], [9.347, 3.583, 13.648], [4.788, 8.552, 5.416], [3.186, 0.056, 17.302], [4.117, 6.212, 9.706], [4.737, 2.256, 7.183], [6.335, 0.78, 10.043], [1.644, 3.34, 8.714], [6.424, 5.077, 6.109], [5.374, 0.715, 11.381], [6.201, 10.166, 12.346], [2.608, 3.104, 12.772], [0.904, 7.214, 17.238], [8.926, 6.031, 7.973], [8.643, 1.626, 8.911], [3.774, 10.405, 6.689], [3.937, 3.343, 11.888], [7.897, 5.416, 11.708], [4.245, 7.67, 7.92], [7.83, 5.786, 5.608], [5.264, 8.539, 10.231], [1.404, 4.589, 6.472], [10.312, 7.62, 14.351], [9.393, 6.474, 13.732], [8.938, 6.659, 6.463], [8.978, 0.225, 6.691], [1.182, 4.983, 19.526], [2.813, 1.052, 8.77], [10.468, 2.719, 12.854], [2.315, 2.271, 9.738], [1.414, 1.689, 10.945], [3.185, 6.148, 12.343], [5.088, 2.168, 12.07], [8.029, 9.513, 7.249], [6.686, 4.348, 20.81], [9.737, 1.564, 25.086], [4.489, 9.397, 23.985], [0.99, 7.958, 25.51], [6.238, 1.562, 25.087], [2.042, 8.869, 17.913], [9.737, 6.813, 25.085], [4.023, 6.915, 21.581], [2.739, 8.28, 23.693], [7.987, 9.4, 23.988], [2.738, 6.81, 25.082], [3.627, 7.934, 16.815], [0.985, 5.517, 25.452], [0.988, 4.146, 23.984], [10.513, 3.178, 20.337], [7.983, 5.52, 25.459], [2.497, 1.379, 19.416], [8.042, 9.83, 21.948], [7.989, 2.712, 25.512], [2.912, 7.478, 19.198], [6.238, 3.032, 23.697], [6.301, 6.145, 19.225], [7.989, 7.961, 25.513], [4.487, 7.958, 25.511], [7.986, 4.15, 23.986], [5.441, 5.303, 16.722], [9.703, 6.66, 21.4], [7.575, 1.651, 18.985], [7.885, 6.913, 21.946], [2.738, 3.03, 23.692], [4.486, 2.709, 25.511], [6.23, 10.071, 21.214], [7.983, 0.27, 25.461], [9.726, 0.31, 23.501], [6.031, 1.494, 20.347], [8.955, 1.671, 20.52], [0.99, 2.708, 25.51], [2.733, 0.306, 23.5], [2.724, 8.523, 21.247], [4.421, 4.297, 21.876], [4.354, 9.61, 21.852], [2.631, 5.351, 21.275], [3.054, 5.25, 17.2], [9.358, 10.315, 15.217], [1.009, 2.507, 18.562], [0.988, 9.396, 23.984], [9.737, 8.284, 23.697], [6.233, 0.309, 23.501], [0.985, 0.267, 25.454], [4.488, 4.147, 23.984], [2.734, 5.556, 23.499], [9.196, 4.734, 20.814], [2.613, 6.335, 13.82], [6.238, 6.81, 25.086], [6.232, 5.559, 23.499], [6.029, 6.429, 21.412], [8.031, 5.316, 17.314], [2.389, 9.88, 19.652], [4.488, 0.267, 25.456], [5.31, 7.518, 14.74], [6.239, 8.283, 23.697], [1.122, 4.068, 21.845], [9.726, 5.56, 23.5], [4.496, 6.462, 18.248], [9.934, 10.532, 21.425], [9.738, 3.034, 23.697], [2.738, 1.56, 25.084], [8.774, 8.605, 18.751], [4.488, 5.516, 25.455], [9.82, 8.713, 20.417], [10.467, 9.471, 17.813], [1.093, 9.51, 21.967], [7.915, 1.205, 13.515], [0.925, 1.407, 20.812], [7.874, 4.959, 19.251], [0.991, 1.383, 16.139], [7.019, 6.596, 16.302], [1.322, 6.922, 21.487], [8.53, 1.359, 17.131], [3.647, 2.218, 15.623], [8.947, 6.652, 19.354], [5.061, 3.22, 16.892], [3.928, 10.416, 11.241], [7.581, 10.126, 19.203], [3.555, 3.127, 10.326], [9.026, 3.356, 18.685], [8.134, 4.037, 12.578], [10.128, 8.88, 15.845], [3.973, 2.574, 18.488], [6.454, 7.89, 13.187], [3.237, 7.952, 14.887], [6.413, 3.393, 18.542], [8.627, 7.997, 16.718], [2.555, 0.785, 15.372], [3.975, 9.877, 14.858], [6.127, 8.26, 20.515], [10.165, 2.635, 16.949], [0.315, 4.466, 16.587], [7.839, 6.651, 14.358], [1.626, 9.189, 15.636], [6.645, 10.076, 15.247], [6.378, 2.715, 15.391], [5.233, 9.782, 16.645], [6.024, 8.036, 17.433], [5.984, 1.034, 17.282], [3.534, 2.176, 20.878], [9.041, 2.828, 15.068], [7.519, 1.273, 15.461], [1.793, 0.82, 13.542], [1.332, 5.472, 17.723], [4.947, 3.27, 20.252]]}, "run_times": ["melt and quench of 2 cells with the learned potential PET-MAD, 64 runs (183 atoms): 2,606 to 5,944 s each on 4 vCPUs (AMD EPYC, Intel Xeon).", "r²SCAN relaxation, 127 runs (183 atoms): 111 to 763 s each on 16 vCPUs (AMD EPYC, Intel Xeon).", "HSE06 single point, 4 runs (183 atoms): 611 to 882 s each on 16 vCPUs (AMD EPYC, Intel Xeon)."]}